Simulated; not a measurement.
{"formula": "Ca2ZnSnO5", "space_group": "Cmc2_1", "property": "orbital make-up of the electronic states", "method": {"name": "r²SCAN, with Löwdin's projections of the states", "program": "our DFT code", "known_error": "In our tests on 61 crystals, our DFT code and VASP agreed within 0.05 eV on a centre and 1 point on a share nine times in ten, but another choice of orbitals often changes a share by 10 to 60% of itself, and typically moves a centre by 0.1 eV, or by 0.3 for an early metal's d and 0.7 for a metal's p."}, "notes": ["Our DFT code projects the states on free atoms' orbitals, made orthogonal by Löwdin's method, and our own script averages over energy, so counts and shares are approximate.", "A shell's centre is the mean energy of the middle 80% of its filled states, over all its element's atoms, and its marks are the means around their 10% and 90% points. Its count includes its share of the bonds, so a formally empty shell has one too.", "What a shell has below the lowest energy that is counted, as in the 2s bands of N, O and F, is left out, so its count can be short.", "In our tests against measurement (in arXiv:1505.05245 and arXiv:2007.11150), r²SCAN put the d states of Zn and Cd 1.6 to 3.2 eV too high.", "Energies are from the valence-band top, and states are counted down to −12 eV, or −17 for Zn 3d and Sn 5s. A shell may have gaps between its marks, so its centre is a mean and needn't be a level. Weight in a distant band can pull a mark far out, and the centre too.", "The shares of the highest filled and the lowest empty state are means over any states that are degenerate with them. Those within 0.3 eV can differ, since a flatter band nearby can outweigh that state.", "The empty d shell of Ca is projected on for the shares, and not for the counts.", "The d shell of Ca is wide enough to take in part of the neighbours' states, so its weight in the filled states can be too high.", "These states are calculated without spin–orbit coupling, which would split Sn 5p.", "The remaining notes are on the crystal's structure and ground state.", "The gap in r²SCAN is typically 20 to 30% too narrow, by our tests."], "caution": "Some of these results are doubtful; see the notes after them.", "values": {"filled_shells": {"Zn 3d": {"electrons_per_atom": 9.9, "centre_eV": -4.13, "lower_mark_eV": -5.1, "upper_mark_eV": -1.6}, "Sn 5s": {"electrons_per_atom": 0.7, "centre_eV": -6.51, "lower_mark_eV": -7.6, "upper_mark_eV": -4.8}, "Sn 5p": {"electrons_per_atom": 0.9, "centre_eV": -3.86, "lower_mark_eV": -5.1, "upper_mark_eV": -2.3}, "O 2p": {"electrons_per_atom": 5.2, "centre_eV": -2.05, "lower_mark_eV": -4.8, "upper_mark_eV": -0.5}}, "shares_within_0.3_eV_of_the_valence_band_top_percent": {"O 2p": 81, "Zn 3d": 14, "Ca 3d": 2, "the rest": 2}, "shares_within_0.3_eV_of_the_conduction_band_bottom_percent": {"Sn 5s": 23, "O 2p": 16, "Ca 3d": 4, "Sn 5p": 1, "the rest": 56}, "shares_of_the_highest_filled_state_percent": {"O 2p": 81, "Zn 3d": 16, "Ca 3d": 1, "the rest": 1}, "shares_of_the_lowest_empty_state_percent": {"Sn 5s": 23, "O 2p": 13, "Ca 3d": 4, "Sn 5p": 1, "the rest": 60}}, "structure": {"cell": {"a": 3.209, "b": 13.548, "c": 10.451}, "sites": [["Ca", "4a", 0, 0.1138, 0], ["Ca", "4a", 0, 0.1216, 0.4506], ["Zn", "4a", 0, 0.4904, 0.2413], ["Sn", "4a", 0, 0.228, 0.7044], ["O", "4a", 0, 0.0773, 0.681], ["O", "4a", 0, 0.2747, 0.3356], ["O", "4a", 0, 0.2796, 0.0681], ["O", "4a", 0, 0.3748, 0.6699], ["O", "4a", 0, 0.4977, 0.9277]], "relaxed_in": "r²SCAN", "starting_structure": "a calculated one from the Alexandria database"}, "ground_state": {"method": "r²SCAN", "program": "our DFT code", "energy_above_hull_meV_per_atom": 79, "magnetic_order": "none"}, "notes_on_the_results": {"notes": ["The rest of the states lies in shells that aren't named, such as most elements' outer s, or in no orbital, as between the atoms. At the conduction-band bottom it is so large that the named shells are a poor description. Most metals' empty p shells aren't projected on, so their neighbours' counts and shares take in part of that weight."]}, "run_times": {"this_property": ["Our DFT code, r²SCAN single point with density of states, 2 runs (18 atoms, 192 k-points, 1,944-point k-mesh for the density of states): 79 to 94 s each on 16 vCPUs (AMD EPYC).", "Of these, the runs added for the analysis of the shells (methods run: r²SCAN) used 21 vCPU-minutes.", "Of these, the runs added for the analysis of the band edges (methods run: r²SCAN) used 25 vCPU-minutes.", "A calculation may also rest on runs that weren't added for it."]}}